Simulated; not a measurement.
{"formula": "Ba3Ag4Au2", "space_group": "C2/m", "property": "optical response and colour of a metal", "method": {"name": "r²SCAN", "program": "dft", "known_error": "In our tests on 21 metals, its reflectance near 633 nm missed the measured one by 4 percentage points in the median, but by 19 to 28 in copper, TiN and AuAl₂, and in an earlier test by 38 in VN."}, "notes": ["The spectrum is that of independent particles, without local fields or spin–orbit coupling. The free electrons' damping isn't calculated, but taken as 0.1 eV. The transitions between bands are smeared by 0.1 eV, and their lifetimes, which would smooth peaks and dips, are left out.", "A reflectance is a flat surface's at normal incidence, and the colour is that of its mirror reflection in daylight. They and ε are means over polarisations. The film is free-standing and has that mean ε, and the sunlight is AM1.5G. The sphere is far smaller than the wavelength, and a value for a range is a mean over photon energy.", "r²SCAN puts the filled d bands of Ag and Au too high, so any transitions from them begin too low, in a true metal by some tenths of an eV.", "The lowest plasmon is taken as the first energy at which ε₁ rises through zero with an ε₂ under 2, or under 5 if that zero is sharp. The strongest peak of energy loss can lie far higher."], "values": {"unscreened_plasma_energy_of_free_electrons_eV": 3.74, "least_unscreened_plasma_energy_over_polarisations_eV": 2.99, "polarisation_of_plasmon_and_onset": "in the direction in which the crystal conducts best", "lowest_plasmon_eV": 7.42, "interband_onset_eV": null, "reflectance_percent": {"450 nm": 49, "550 nm": 54, "633 nm": 56, "650 nm": 56}, "permittivity_at_633_nm": {"ε1": -6.1, "ε2": 13}, "interband_ε2": {"0.5 eV": 30, "0.75 eV": 24, "1 eV": 13, "1.25 eV": 15, "1.5 eV": 19, "2 eV": 13, "3 eV": 4.7, "5 eV": 4.2}, "plasmonic_quality_−ε1/ε2_at_633_nm": 0.45, "colour_CIELAB": {"L*": 79, "a*": 0, "b*": 6, "C*": 6}, "sunlight_absorbed_by_an_opaque_piece_percent": 46, "daylight_through_a_10_nm_film_percent": 40, "width_of_hyperbolic_range_eV": 0.0, "absorption_of_a_small_sphere_in_water_um2_per_um3": {"400 to 700 nm": 32, "700 to 1350 nm": 8.5}, "mean_interband_ε2_from_800_to_2500_nm": 19}, "structure": {"cell": {"a": 12.045, "b": 4.83, "c": 9.442, "beta": 106.98}, "sites": [["Ba", "2a", 0, 0, 0], ["Ba", "4i", 0.3303, 0, 0.3374], ["Ag", "4i", 0.051, 0, 0.3863], ["Ag", "4i", 0.2767, 0, 0.9439], ["Au", "4i", 0.3911, 0, 0.7242]], "relaxed_in": "r²SCAN", "starting_structure": "a calculated one from the Alexandria database"}, "ground_state": {"method": "r²SCAN", "program": "dft", "energy_above_hull_meV_per_atom": 0, "magnetic_order": "none"}, "notes_on_the_results": {"notes": ["The free electrons' plasma energy is 3.74 eV (4.1 along b, 4.0 at 31° from c and 3.0 at 47° from a). The plasmon is given for light polarised in the direction in which the crystal conducts best. That polarisation's ε₁ first rises through zero at 1.23 eV, but with an ε₂ of 18 that is too damped to count as a plasmon. The lowest zero that is sharp, or has little loss, is the plasmon at 7.42 eV.", "Up to 8 eV, the mean ε₂ of the transitions between bands has local peaks of 20 at 1.6 eV and 5.1 at 5.3 eV. For light polarised in the direction in which the crystal conducts best, the ε₂ of the transitions between bands is already over 1 at 0.3 eV, the lowest energy that is looked at, so no onset is given. A clear window, in which it stays under 1 just above the plasmon, is looked for only where the plasmon lies under 5 eV.", "At 633 nm, by axis, ε is −11 + 15i at 26° from c, −7.8 + 17i along b and 0.37 + 9.1i at 43° from a. Depending on the polarisation, the reflectance runs from 40 to 67%, a contrast of 27 points.", "Between 0.5 and 5 eV, a small sphere of it in water absorbs with its most prominent peak at 3.32 eV, where its cross-section for each volume is 73 μm² per μm³ and ε is −2.2 + 3.0i for the polarisation that absorbs most. The sphere's plasmon needs ε₁ near −3.5 and a small ε₂.", "From 1.45 eV to 3.62 eV, ε₁ is negative for one polarisation and positive for another, and that is the widest of several such stretches. But to count as hyperbolic it has to be larger in size than ε₂ in both, and no such range is 0.05 eV wide. Within that stretch it comes nearest at 2.96 eV, where ε is −4.1 + 4.6i along b and 2.0 + 5.6i at 43° from a."]}, "run_times": {"this_property": ["r²SCAN single point with independent-particle optics (9 atoms, 240 k-points, 161 bands, k·p interpolation between the k-points): 3.0 min on 4 vCPUs (AMD EPYC)."]}}